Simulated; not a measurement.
{"formula": "Mg11Ag4Zn9", "space_group": "Cmmm", "property": "Bader charges", "method": {"name": "r²SCAN, with Bader's analysis of the density", "program": "our DFT code", "known_error": "In our tests on over 100 crystals, our DFT code's and VASP's mean charges of an element differed by 0.01 e in the median, and by about 0.3 e at most, in perchlorates, where our DFT code's match a calculation with all the electrons."}, "notes": ["Sites are numbered by element in the order of the structure's list, and are given only where an element's atoms differ by 0.05 e or more.", "A Bader charge is not an oxidation state: in a salt it's usually smaller, and in an alloy it also counts how the atoms share the space.", "Our own script averages the atoms' charges, and gives any maximum of the density on a bond between two like atoms of a non-metal or metalloid to those atoms.", "Electrons between the atoms, as in an electride, count as an atom's unless the density has a maximum there."], "structure": {"cell": {"a": 13.636, "b": 19.249, "c": 3.223}, "sites": [["Mg", "2a", 0, 0, 0], ["Mg", "4g", 0.2283, 0, 0], ["Mg", "4i", 0, 0.1783, 0], ["Mg", "4i", 0, 0.361, 0], ["Mg", "8p", 0.2331, 0.1728, 0], ["Ag", "8q", 0.1531, 0.4162, 0.5], ["Zn", "2c", 0.5, 0, 0.5], ["Zn", "8q", 0.1138, 0.2678, 0.5], ["Zn", "8q", 0.1134, 0.0884, 0.5]], "relaxed_in": "r²SCAN", "starting_structure": "a calculated one from the Alexandria database"}, "values": {"mean_charges_e": {"Mg": 1.54, "Ag": -1.32, "Zn": -1.3}, "charges_of_unlike_sites_e": {"Zn1": -0.04, "Zn2": -1.4, "Zn3": -1.51}, "mean_basin_volumes_Å3": {"Mg": 6.4, "Ag": 27.7, "Zn": 26.8}}, "ground_state": {"method": "r²SCAN", "program": "our DFT code", "energy_above_hull_meV_per_atom": 88, "magnetic_order": "none"}, "run_times": {"this_property": ["Our DFT code, r²SCAN single point with Bader charges (24 atoms, 216 k-points): 33 s on 16 vCPUs (Intel Xeon)."]}}